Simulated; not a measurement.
{"formula": "UO", "space_group": "Fm-3m", "property": "relaxed structure and ground state", "method": {"name": "vdW-DF-cx", "program": "VASP 6.6.1", "in_general": "The crystal is relaxed with density functional theory in VASP, a plane-wave PAW code, using vdW-DF-cx, a nonlocal van der Waals functional, with spin. DFT starts from a learned potential's guess (PET-MAD or PET-OMat) where that lies near the starting structure, and from the starting structure too where the guess goes far. A few collinear magnetic orders are tried wherever a moment survives, and the relaxation keeps the starting symmetry unless such an order lowers it. All this is at 0 K, for perfectly ordered crystals, without zero-point energy, spin–orbit coupling or a Hubbard U. VASP gives the energies, forces and stresses, and our own optimiser moves the atoms and the cell, with the stress corrected for the finite cutoff.", "caveats": ["The moments on uranium are the spins alone, without the orbital moment, which opposes the spin and is usually as large or larger. The real moments on uranium, and their order, may be quite different, and in many such metals they vanish.", "Spin–orbit coupling, which is left out, splits the 5f bands of uranium, and DFT can miss strong correlation in them, so the real states at the Fermi level may be quite different.", "A partly filled f shell can have several states, which VASP didn't search, so this one may not be the lowest. We haven't tested this functional against measurements on such crystals.", "The ground state's runs didn't search the filling of the open d or f shell, so a state of lower energy, perhaps with a gap, may have been missed.", "Rock-salt UO is known only with some C or N in place of O. This is the ideal pure compound."]}, "notes": ["The moments on uranium are the spins alone, without the orbital moment, which opposes the spin and is usually as large or larger. The real moments on uranium, and their order, may be quite different, and in many such metals they vanish.", "Uranium has no stable isotope, so this crystal is radioactive.", "A partly filled f shell can have several states, which VASP didn't search, so this one may not be the lowest. We haven't tested this functional against measurements on such crystals."], "structure": {"cell": {"a": 4.811}, "sites": [["U", "4a", 0, 0, 0], ["O", "4b", 0.5, 0.5, 0.5]], "relaxed_in": "vdW-DF-cx", "starting_structure": "a calculated one from the Materials Project", "before_relaxation": {"space_group": "Fm-3m", "cell": {"a": 4.863}, "sites": [["U", "4a", 0, 0, 0], ["O", "4b", 0.5, 0.5, 0.5]]}}, "values": {"volume_Å3_per_atom": 13.92, "density_g_per_cm3": 15.16, "formation_energy_eV_per_atom": -2.34, "band_gap_eV": 0.0, "magnetic_order": "ferromagnetic", "net_spin_moment_μB_per_formula_unit": 1.89, "largest_atomic_spin_moment_μB": 1.49}, "notes_on_the_results": {"notes": ["Relaxed UO: space group Fm-3m, 2 atoms in the primitive cell, 13.92 Å³ per atom, 15.16 g/cm³", "Neighbours: U has 6 O at 2.41 Å [UO₆ octahedron]. O has 6 U at 2.41 Å. The shortest U–U distance is 3.40 Å.", "Formation energy: −2.340 eV per atom, from α-U (space group Cmcm) and O₂ molecules.", "Magnetism: ferromagnetic, with a net moment of 1.89 μB per formula unit (μ₀M = 0.789 T). The pairs that O bridges at over 140° are U–O–U at 4.81 Å (180°). The moments within atomic spheres, whose radii are about 0.4 of each atom's shortest bond and so grow with it, are U 1.49, O −0.04 μB.", "This is the lowest state found from 15 collinear starts. On the structure relaxed from parallel spins, rougher runs with fewer k-points give the states these energies in meV per U, by the share of U–U pairs that are opposed: parallel, 0; 1/4 at 3.41 Å and half at 4.82 Å, +36; half at 3.41 Å and all at 4.82 Å, +44; 1/3 at 3.41 Å and 1/3 at 4.82 Å, +46. With each relaxed and with the full k-points, the best other state lies 9.6 meV per U higher. The list leaves out further states, from +86 up.", "Band gap (vdW-DF-cx): none, so it is a metal. The density of states at the Fermi level, averaged over about 0.1 eV, is 1.98 per eV per atom. Its spin polarisation is 74%, in favour of the majority spin. Spin–orbit coupling, which is left out, splits the 5f bands of uranium, and DFT can miss strong correlation in them, so the real states at the Fermi level may be quite different."]}, "run_times": {"this_calculation": ["The learned potential PET-OMat, first guess at the structure, which DFT may not use (2 atoms): 12 s on 4 vCPUs (AMD EPYC).", "VASP, vdW-DF-cx single point, 18 runs: from 9 s (2 atoms, 8×8×8 k-mesh, light settings) to 2.4 min (8 atoms, 1,024 k-points, spin-polarised) on 16 vCPUs (AMD EPYC), summing to 12 min.", "The learned potential PET-OMat, finite-difference Hessian to precondition DFT's relaxation, 8 runs: from 8 s to 13 s (both of those: 4 atoms) on 4 vCPUs (AMD EPYC), summing to 83 s.", "VASP, vdW-DF-cx relaxation, 8 runs (spin-polarised): from 64 s (2 atoms, 12×12×12 k-mesh, 3 steps) to 10 min (8 atoms, 1,024 k-points, 4 steps) on 16 vCPUs, summing to 30 min.", "VASP, vdW-DF-cx single point with band energies (2 atoms, 16×16×16 k-mesh, bands at 145 k-points, spin-polarised): 35 s on 16 vCPUs (AMD EPYC).", "Together these used 11 vCPU-hours."]}}